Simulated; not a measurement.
{"formula": "KCuF3", "space_group": "I4/mcm", "property": "the optical frequencies, with the atoms that move in each", "method": {"name": "lattice dynamics at Γ, starting from the crystal as relaxed in PBE", "program": "our DFT code", "run_in": "PBE", "as_run": ["Our DFT code calculated the vibrations at Γ by perturbation theory in PBE, for the relaxed crystal, in its magnetic order."], "in_general": "The harmonic frequencies at the zone centre of the primitive cell are calculated in the ground state's own method and magnetic order, for a metal or an insulator. They leave out the longitudinal shift, anharmonicity and the rest of the zone, so they can't show that a crystal is stable. Against 15 or more crystals' measurements, r²SCAN's and HSE06's highest frequency was typically 2 or 3% off, more if soft. Our DFT code gives the force constants, or VASP the forces on displaced atoms, from which our own scripts take them. The scripts impose the crystal's symmetry and the acoustic sum rule, and find the modes."}, "notes": ["Our DFT code calculated the vibrations at Γ by perturbation theory in PBE, for the relaxed crystal, in its magnetic order."], "values": {"lowest_optical_vibration_at_Γ_in_cm⁻¹": 43, "highest_vibration_at_Γ_without_the_longitudinal_shift_in_cm⁻¹": 459}, "structure": {"cell": {"a": 5.993, "c": 7.918}, "sites": [["K", "4a", 0, 0, 0.25], ["Cu", "4d", 0, 0.5, 0], ["F", "4b", 0, 0.5, 0.25], ["F", "8h", 0.2249, 0.7249, 0]], "relaxed_in": "PBE", "starting_structure": "a measured one from the Crystallography Open Database"}, "notes_on_the_results": {"notes": ["Optical vibrations at Γ in cm⁻¹, each with the element that has the largest share of its kinetic energy: 43 (×2, 99% F), 61 (100% F), 106 (×2, 74% K), 108 (76% K), 109 (×2, 98% K), 122 (99% K), 139 (×2, 50% F), 169 (90% F), 175 (×2, 61% F), 195 (99% F), 225 (×2, 70% F), 227 (69% F), 233 (×2, 100% F), 273 (90% Cu), 276 (100% F), 303 (100% F), 434 (100% F), 443 (84% F), 459 (×2, 67% F). In a polar crystal these are the transverse frequencies.", "Each element's frequency in cm⁻¹, if one of its atoms moved in every primitive cell, all in step, with the other atoms held, as a root mean square over sites and directions: K 104, Cu 236 and F 254. The root mean square of all the frequencies at Γ, with the three acoustic ones as zero, is 228 cm⁻¹."]}, "run_times": {"this_calculation": ["Our DFT code, PBE DFPT Γ-point phonons with their ground state, 2 runs (20 atoms, spin-polarised): 5.0 min (150 k-points) and 66 min (490 k-points) on 16 vCPUs (AMD EPYC)."]}}